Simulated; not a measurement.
{"formula": "Ca5Ga6O14", "space_group": "Cmc2_1", "property": "point defect", "of": {"defect": "Si on Ga's site", "site": ["Ga", "8b", 0.1437, 0.1453, 0.7371]}, "method": {"name": "HSE06 supercell at one k-point, with the atoms held where r²SCAN left them after a search in PBEsol, and corrected for its size", "program": "VASP 6.6.1, with our DFT code for the band gap and the permittivities, and pydefect 0.10.1 for the correction", "known_error": "Twenty donors' levels were 0.13 eV from measured ones on average, but the eight deeper than 0.1 eV were 0.3 off and the worst 1.2."}, "notes": ["Only the nearest neighbours are listed, so longer bonds may be left out.", "The remaining notes are on the crystal's structure and ground state.", "The gap in r²SCAN is typically 20 to 30% too narrow, by our tests."], "caution": "Some of these results are doubtful; see the notes after them.", "structure": {"cell": {"a": 11.49, "b": 11.269, "c": 10.473}, "sites": [["Ca", "4a", 0, 0.0268, 0], ["Ca", "8b", 0.1427, 0.316, 0.0452], ["Ca", "8b", 0.1586, 0.3999, 0.4974], ["Ga", "4a", 0, 0.1997, 0.3049], ["Ga", "4a", 0, 0.4997, 0.2799], ["Ga", "8b", 0.1437, 0.1453, 0.7371], ["Ga", "8b", 0.244, 0.097, 0.2687], ["O", "4a", 0, 0.1129, 0.6723], ["O", "4a", 0, 0.2005, 0.1314], ["O", "4a", 0, 0.3534, 0.3672], ["O", "4a", 0, 0.4884, 0.1082], ["O", "8b", 0.1253, 0.1245, 0.3794], ["O", "8b", 0.1263, 0.4342, 0.8665], ["O", "8b", 0.1608, 0.1494, 0.9096], ["O", "8b", 0.2138, 0.2781, 0.6626], ["O", "8b", 0.2346, 0.028, 0.654]], "relaxed_in": "r²SCAN", "starting_structure": "a calculated one from the Materials Project"}, "values": {"host_band_gap_eV": 4.91, "stable_charges": [1, 0], "further_charges_may_be_stable": true, "transition_levels": [{"charges": "+1/0", "above_valence_band_eV": null, "below_conduction_band_eV": null}]}, "ground_state": {"method": "r²SCAN", "program": "our DFT code", "energy_above_hull_meV_per_atom": 2, "magnetic_order": "none"}, "notes_on_the_results": {"notes": ["Charges from +1 to −1 were calculated, in a supercell of 100 atoms whose images lie 11.3 Å apart. There, at one mean-value k-point, away from Γ, VASP relaxed twelve defect structures with PBEsol, and then, with r²SCAN, the best at each charge that the defect held. A relaxation stops, often at its first step in the second functional, once it is predicted to gain under 4 meV more in the first or 8 meV in the second, and that gain is counted. One that runs out of steps may have up to 50 meV left. The size correction (after Kumagai and Oba) uses a static permittivity of 7.8 to 11.8 by axis. Of three sites it is on the one that is lowest at a charge of +1, by 0.05 and 0.26 eV in PBEsol. Its other charges were started only there, and on another site its levels may differ. Of the four sites that Ga has, only three were calculated.", "VASP then ran HSE06 on three of the defect's structures and on the perfect cell, with the atoms held. Those are the states that were stable in r²SCAN or might become so, and the hybrid hasn't tested any other charge. The valence-band top is the perfect cell's highest level, moved by r²SCAN's step from its k-point to the true top, and the gap of 4.9 eV is HSE06's by our DFT code.", "As the Fermi level rises through the gap, the defect's charge goes from +1 to 0. (+1/0) isn't settled: at a charge of 0, the study in r²SCAN, with self-interaction taken out, traps its electron, and the hybrid binds it less than that study does, and by under 0.6 eV if at all, on a structure from that study. It isn't known whether the defect can turn negative.", "Counting from the valence-band top, the study from r²SCAN's energies, in the same gap, has (+1/0) at 4.56 eV. That study's energy at a charge of 0 isn't plain r²SCAN's, whose self-interaction tends to spread a carrier. The trapped electron's energy is taken from its orbital, as calculated in the same structure without that carrier. Not all of that study's levels are settled.", "At a charge of +1, it has 4 O at 1.62 to 1.67 Å, where Ga had 4 O at 1.82 to 1.90 Å.", "With self-interaction taken out, the study in r²SCAN traps an electron 0.35 eV from the conduction-band bottom, at a charge of 0. Methods can differ by half an eV or more on such a carrier, even on one structure.", "These further numbers aren't settled. A state at a charge of 0 isn't counted, since a carrier is bound less than in r²SCAN with its self-interaction taken out. If it is counted, then by HSE06's own states, at +1, 0 and −1, (+1/0) lies 0.39 eV inside the conduction band.", "No starting structure put a second electron into the first one's distortion, so a state with two may lie lower than any here, which would deepen its level or add one.", "HSE06 often makes so wide a gap too narrow, by a few tenths of an eV or, in the widest, by over 2 eV, so levels may lie further from one edge or both than is given, and one just inside the true gap may be missed."]}, "run_times": {"this_property": ["Our DFT code, r²SCAN single point (50 atoms, 16 k-points): 30 s on 4 vCPUs (AMD EPYC).", "Our DFT code, HSE06 single point with band energies (50 atoms, 8 k-points, bands at 1 k-point): 5.7 min on 16 vCPUs (AMD EPYC).", "Our DFT code, r²SCAN single point with band energies (50 atoms, 32 k-points, bands at 4 k-points): 14 s on 16 vCPUs (AMD EPYC).", "Our DFT code, r²SCAN DFPT Γ-point phonons, permittivity and Born charges with their ground state (50 atoms, 16 k-points, further k-points of its own for the field's response): 5.0 min on 16 vCPUs (AMD EPYC).", "pydefect, finite-size charge corrections, 19 runs: 2 to 3 s each on 4 vCPUs, summing to 41 s.", "Its runs, timed or not, include those on the perfect crystal, and the semilocal search for the defect's structures."]}}